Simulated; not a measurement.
{"material": "amorphous Hf₀.₉Sr₀.₁O₁.₉ on monolayer MoS₂", "family": "amorphous insulators on monolayer channels", "design": {"channel": "MoS2", "host": "Hf", "guest": "Sr", "share": 0.1, "nitrogen": 0}, "what": "one periodic stack of amorphous Hf₀.₉Sr₀.₁O₁.₉ and monolayer MoS₂, with two interfaces", "formula": "Hf34Mo12Sr4H8O76S24", "method": "A stack is periodic, with one perfect trigonal prismatic sheet of 12 formula units between the two faces of a film of the insulator. The film was melted and quenched alone by the learned potential PET-MAD, with every mass set to 25 u, and four hydrogens on each face, which extra anions balance (two H₂O in an oxide). Restraints kept it within 21 Å, the anions apart, and each hydrogen on an anion near its face. That potential, with D3's dispersion, laid the sheet on the film and set the stack's height. Then r²SCAN+rVV10 relaxed its atoms for up to about eight steps at Γ, and r²SCAN at one other k-point lined up the sheet and the film's middle by the potentials at their atoms. The insulator's edges are medians over 6 cells of the glass alone, which PET-MAD quenched and r²SCAN relaxed. They are from PBE0 with 1/ε∞ of exact exchange, in one snapshot of PET-MAD's zero-point and 300 K vibrations. The sheet is cut from the 2H crystal, as r²SCAN+rVV10 relaxes that. Its edges are the free sheet's in HSE06, each moved as spin–orbit coupling moves r²SCAN's. The code is our DFT code, but for the crystal, the spin–orbit shifts and the glass's ε∞, which are VASP's.", "check_against_measurements": {"summary": "This method failed its check, against 20 barriers for holes by photoemission on MoS₂ and WS₂ of one or more layers. A change of insulator was 1.31 eV off (root mean square), where 0.5 was allowed and predicting no change gives 1.28. The values were 1.0 eV off, and the worst, one each of TiO₂ and ZnO, 2.5 eV. Three changes of channel on silica were 0.95 eV off, against 0.57. Six conduction edges by internal photoemission were from 0.4 eV too low to 1.4 eV too high. These figures are from before hydrogen was tethered to the anions in the melt. The channel's gap, which the barrier for electrons subtracts, is unchecked, as are the density, the permittivity and the bonds.", "properties": {}}, "caveats": ["The barriers rest on the dipoles of the film's faces, which the potential and the assumed amount of hydrogen set, and the standard errors leave that out. The potential feels no long-range field, and nothing keeps a film unpolarised. So a stack's barriers are for the film's middle, between faces whose own can differ by 2 eV. An insulator that is grown on a sheet may meet it quite differently, and its screening of the sheet's gap isn't included.", "A stack has a gap if r²SCAN gives it over 0.3 eV at its one k-point. The others are averaged in, and the mean is unsound if they are the majority.", "By our own rule, a cell is partly crystallised if its cations' strongest Bragg peak is over half a perfect crystal's. Glassy ones have 0.15 to 0.4 of it, and some lie between.", "The hybrid's gaps of these glasses can miss those of real films by about 2 eV either way. Silica's is 9.9 eV against a measured 8.9 (Afanas'ev and Stesmans, 2000).", "The quick quench leaves defects in some films, such as molecules of water, or silicon with under four anions."], "against_photoemission": "This very pair wasn't compared. In the check's HfO₂ on multilayer MoS₂, the barrier for holes is 0.19 eV above the median of 2 series of measurements (whose values span 0.2 eV). This design may miss by another amount.", "this_stack": {"electron_barrier_ev": 3.09, "hole_barrier_ev": 0.95, "r2scan_gap_at_one_k_point_ev": 1.511}, "mean_of_all_stacks": {"electron_barrier_ev": 2.773, "hole_barrier_ev": 1.268, "percent_with_a_gap": 100.0}, "partly_crystallised": false, "strongest_bragg_peak_of_the_cations": 0.266, "closest_pair_across_without_hydrogen": {"atoms": "S–O", "angstrom": 2.9}, "hydrogens_on_no_anion": 0, "oxygens_with_two_or_more_hydrogens": 0, "quench_ps": 13.8, "structure_from_learned_potential": {"lattice_angstrom": [[11.0, 0.0, 0.0], [-5.5, 9.526, 0.0], [0.0, 0.0, 24.078]], "sites_fractional": [["Mo", 0.1686, 0.6512, 0.0582], ["S", 0.8357, 0.3171, 0.9922], ["S", 0.8357, 0.3187, 0.1216], ["Mo", 0.3361, 0.9838, 0.0601], ["S", 0.0026, 0.6528, 0.9934], ["S", 0.0008, 0.6488, 0.1226], ["Mo", 0.1697, 0.1512, 0.0595], ["S", 0.8358, 0.8174, 0.994], ["S", 0.8345, 0.818, 0.1233], ["Mo", 0.3342, 0.4838, 0.0586], ["S", 0.0038, 0.1491, 0.9943], ["S", 0.0007, 0.1522, 0.1223], ["Mo", 0.5002, 0.8161, 0.0595], ["S", 0.1697, 0.4855, 0.9931], ["S", 0.1674, 0.4847, 0.1226], ["Mo", 0.5006, 0.3168, 0.0585], ["S", 0.1701, 0.9839, 0.9963], ["S", 0.1679, 0.9837, 0.1243], ["Mo", 0.668, 0.6504, 0.0585], ["S", 0.3342, 0.3166, 0.9942], ["S", 0.3358, 0.3188, 0.1236], ["Mo", 0.8351, 0.983, 0.0586], ["S", 0.5008, 0.6507, 0.9944], ["S", 0.5012, 0.6497, 0.1236], ["Mo", 0.6674, 0.1499, 0.0578], ["S", 0.3361, 0.8189, 0.9947], ["S", 0.334, 0.8158, 0.1239], ["Mo", 0.8348, 0.4846, 0.057], ["S", 0.4982, 0.1496, 0.9948], ["S", 0.5038, 0.1523, 0.1236], ["Mo", 0.0011, 0.8168, 0.0592], ["S", 0.6664, 0.4838, 0.9934], ["S", 0.6681, 0.4823, 0.1219], ["Mo", 0.0033, 0.3187, 0.0573], ["S", 0.6672, 0.9797, 0.9954], ["S", 0.6689, 0.9851, 0.1231], ["O", 0.8816, 0.6662, 0.3685], ["Hf", 0.8225, 0.6615, 0.6963], ["Hf", 0.7688, 0.1208, 0.7378], ["O", 0.6383, 0.7748, 0.5695], ["O", 0.5254, 0.7744, 0.4762], ["O", 0.677, 0.2167, 0.697], ["O", 0.6614, 0.3034, 0.5999], ["O", 0.0219, 0.1836, 0.6615], ["O", 0.8382, 0.3977, 0.302], ["O", 0.5914, 0.4557, 0.5335], ["O", 0.1074, 0.3791, 0.2444], ["Hf", 0.5519, 0.4071, 0.39], ["O", 0.1931, 0.76, 0.738], ["Hf", 0.2432, 0.5005, 0.5886], ["O", 0.5873, 0.9849, 0.4135], ["O", 0.505, 0.3518, 0.7286], ["O", 0.1147, 0.304, 0.5516], ["Hf", 0.2519, 0.6673, 0.4492], ["Hf", 0.3464, 0.7147, 0.7062], ["O", 0.0891, 0.6687, 0.4182], ["O", 0.7642, 0.9031, 0.3771], ["O", 0.8484, 0.8844, 0.8395], ["O", 0.7235, 0.4518, 0.4382], ["Hf", 0.0312, 0.5504, 0.7731], ["O", 0.4857, 0.2312, 0.8237], ["Hf", 0.2246, 0.3195, 0.4748], ["O", 0.2033, 0.5354, 0.7462], ["O", 0.5537, 0.2263, 0.3761], ["Sr", 0.4638, 0.3524, 0.625], ["O", 0.0494, 0.9705, 0.3209], ["O", 0.3409, 0.9054, 0.8551], ["O", 0.7386, 0.1991, 0.4832], ["O", 0.9405, 0.103, 0.7556], ["O", 0.0892, 0.985, 0.7717], ["O", 0.3511, 0.0237, 0.759], ["O", 0.9263, 0.1742, 0.8692], ["O", 0.8916, 0.5094, 0.5184], ["O", 0.5171, 0.7189, 0.7305], ["O", 0.0162, 0.4432, 0.8383], ["Hf", 0.946, 0.1463, 0.5838], ["O", 0.398, 0.6788, 0.6316], ["Sr", 0.802, 0.253, 0.3771], ["O", 0.2001, 0.0706, 0.5307], ["O", 0.3533, 0.3219, 0.418], ["Sr", 0.219, 0.433, 0.3346], ["O", 0.5715, 0.5993, 0.4231], ["O", 0.9889, 0.1969, 0.3464], ["O", 0.294, 0.2852, 0.2937], ["O", 0.2719, 0.41, 0.6592], ["Hf", 0.0027, 0.9987, 0.6906], ["O", 0.8391, 0.014, 0.5181], ["O", 0.6934, 0.9867, 0.6686], ["O", 0.7581, 0.4333, 0.8641], ["Hf", 0.9963, 0.9423, 0.51], ["Hf", 0.8385, 0.3029, 0.8719], ["O", 0.1975, 0.6172, 0.5327], ["O", 0.8065, 0.6355, 0.2222], ["O", 0.4718, 0.1552, 0.4927], ["Hf", 0.6538, 0.9923, 0.4975], ["O", 0.2128, 0.8262, 0.6051], ["O", 0.431, 0.9183, 0.6818], ["Hf", 0.6223, 0.7742, 0.6487], ["O", 0.2018, 0.2687, 0.7871], ["Hf", 0.445, 0.0484, 0.4162], ["Hf", 0.0443, 0.6424, 0.5734], ["O", 0.6162, 0.4914, 0.3183], ["Hf", 0.9669, 0.0293, 0.3817], ["O", 0.7281, 0.2371, 0.7989], ["Hf", 0.8163, 0.556, 0.2964], ["O", 0.881, 0.576, 0.6305], ["Hf", 0.5842, 0.0854, 0.6307], ["O", 0.8142, 0.2076, 0.6061], ["O", 0.3984, 0.0883, 0.6182], ["O", 0.3713, 0.4866, 0.5313], ["O", 0.0519, 0.7883, 0.5206], ["O", 0.0588, 0.4866, 0.6241], ["O", 0.2288, 0.1155, 0.6865], ["O", 0.0565, 0.1267, 0.4564], ["O", 0.7062, 0.6127, 0.7765], ["Hf", 0.0221, 0.0922, 0.8298], ["O", 0.9462, 0.34, 0.7222], ["Hf", 0.6812, 0.3374, 0.5145], ["O", 0.9641, 0.9725, 0.6015], ["Hf", 0.1746, 0.879, 0.8109], ["Hf", 0.566, 0.7703, 0.397], ["O", 0.0255, 0.8268, 0.6806], ["O", 0.7983, 0.8377, 0.7113], ["O", 0.3292, 0.8782, 0.4733], ["Hf", 0.0929, 0.8312, 0.3555], ["O", 0.2966, 0.9465, 0.3621], ["Hf", 0.2531, 0.9384, 0.6761], ["O", 0.1826, 0.4531, 0.439], ["Hf", 0.8456, 0.3811, 0.6521], ["Hf", 0.9027, 0.6489, 0.4531], ["O", 0.1503, 0.0215, 0.8694], ["Hf", 0.66, 0.7684, 0.792], ["Hf", 0.5931, 0.6293, 0.5107], ["O", 0.535, 0.6853, 0.8525], ["O", 0.5299, 0.9817, 0.5585], ["O", 0.6506, 0.6073, 0.6537], ["O", 0.0222, 0.8862, 0.4281], ["Hf", 0.1315, 0.3345, 0.7195], ["Hf", 0.6672, 0.4068, 0.7921], ["O", 0.8387, 0.4954, 0.7328], ["O", 0.6341, 0.1175, 0.8924], ["O", 0.365, 0.6878, 0.3771], ["Hf", 0.3384, 0.203, 0.762], ["O", 0.0496, 0.7058, 0.2861], ["Sr", 0.0808, 0.1517, 0.2495], ["O", 0.0152, 0.6931, 0.8192], ["O", 0.8047, 0.74, 0.4933], ["O", 0.6288, 0.9657, 0.7883], ["Hf", 0.318, 0.9843, 0.5408], ["Hf", 0.5128, 0.0546, 0.8223], ["H", 0.7152, 0.6224, 0.2142], ["H", 0.3451, 0.2391, 0.304], ["H", 0.0953, 0.7238, 0.2507], ["H", 0.0266, 0.3915, 0.2445], ["H", 0.8787, 0.8181, 0.8493], ["H", 0.4832, 0.6504, 0.8862], ["H", 0.6198, 0.0534, 0.9225], ["H", 0.1816, 0.0307, 0.9076]]}, "structure_after_r2scan": {"lattice_angstrom": [[11.0, 0.0, 0.0], [-5.5, 9.526, 0.0], [0.0, 0.0, 24.078]], "sites_fractional": [["Mo", 0.1708, 0.638, 0.059], ["S", 0.8388, 0.3065, 0.9931], ["S", 0.8382, 0.3062, 0.1229], ["Mo", 0.3385, 0.9714, 0.0609], ["S", 0.0048, 0.6401, 0.9941], ["S", 0.0038, 0.6366, 0.1243], ["Mo", 0.1716, 0.1386, 0.0606], ["S", 0.8383, 0.8048, 0.9946], ["S", 0.8369, 0.8046, 0.1248], ["Mo", 0.3369, 0.4716, 0.0593], ["S", 0.0065, 0.1375, 0.9951], ["S", 0.0039, 0.1397, 0.1243], ["Mo", 0.5035, 0.8042, 0.0598], ["S", 0.172, 0.4726, 0.9936], ["S", 0.1707, 0.472, 0.124], ["Mo", 0.5041, 0.305, 0.0597], ["S", 0.1722, 0.9712, 0.9969], ["S", 0.1705, 0.9708, 0.1256], ["Mo", 0.6708, 0.6381, 0.0594], ["S", 0.3369, 0.3041, 0.9948], ["S", 0.3383, 0.3064, 0.1251], ["Mo", 0.8383, 0.9713, 0.0596], ["S", 0.5038, 0.6381, 0.9947], ["S", 0.5037, 0.6376, 0.1245], ["Mo", 0.6706, 0.1386, 0.0586], ["S", 0.3381, 0.806, 0.9949], ["S", 0.3369, 0.8029, 0.1251], ["Mo", 0.8376, 0.473, 0.0585], ["S", 0.501, 0.1375, 0.9953], ["S", 0.5067, 0.1396, 0.1249], ["Mo", 0.0034, 0.8039, 0.0603], ["S", 0.6693, 0.4717, 0.9941], ["S", 0.6715, 0.4714, 0.1238], ["Mo", 0.0061, 0.3065, 0.0587], ["S", 0.6708, 0.9692, 0.9953], ["S", 0.6711, 0.9726, 0.124], ["O", 0.8848, 0.6702, 0.3679], ["Hf", 0.8217, 0.667, 0.6946], ["Hf", 0.771, 0.1265, 0.7371], ["O", 0.6337, 0.7903, 0.5623], ["O", 0.5008, 0.7573, 0.4737], ["O", 0.6788, 0.2221, 0.6975], ["O", 0.6601, 0.3079, 0.6007], ["O", 0.0263, 0.1914, 0.6602], ["O", 0.8793, 0.4038, 0.3212], ["O", 0.5907, 0.4593, 0.5342], ["O", 0.0523, 0.3627, 0.2325], ["Hf", 0.5527, 0.4038, 0.3903], ["O", 0.1928, 0.7641, 0.7376], ["Hf", 0.241, 0.4998, 0.5859], ["O", 0.5842, 0.9755, 0.4173], ["O", 0.5076, 0.3569, 0.7285], ["O", 0.1106, 0.3051, 0.5484], ["Hf", 0.2588, 0.6711, 0.4499], ["Hf", 0.3447, 0.7163, 0.7014], ["O", 0.0948, 0.6761, 0.419], ["O", 0.7605, 0.9004, 0.3749], ["O", 0.8431, 0.8908, 0.8382], ["O", 0.7212, 0.4558, 0.4403], ["Hf", 0.0347, 0.5561, 0.7718], ["O", 0.4882, 0.2367, 0.8237], ["Hf", 0.2199, 0.3221, 0.4697], ["O", 0.2073, 0.5414, 0.7455], ["O", 0.5667, 0.2274, 0.3819], ["Sr", 0.4621, 0.3569, 0.6241], ["O", 0.0601, 0.9717, 0.3193], ["O", 0.3429, 0.913, 0.856], ["O", 0.7158, 0.1808, 0.4886], ["O", 0.9427, 0.1085, 0.7549], ["O", 0.0865, 0.985, 0.7728], ["O", 0.3519, 0.0284, 0.7594], ["O", 0.9291, 0.1794, 0.87], ["O", 0.8905, 0.5067, 0.5185], ["O", 0.5189, 0.7284, 0.7257], ["O", 0.0177, 0.4467, 0.8367], ["Hf", 0.9435, 0.1501, 0.5835], ["O", 0.4009, 0.6826, 0.6272], ["Sr", 0.7978, 0.2223, 0.3869], ["O", 0.1861, 0.0648, 0.5353], ["O", 0.3568, 0.3133, 0.4203], ["Sr", 0.1396, 0.4796, 0.3219], ["O", 0.5684, 0.5981, 0.4204], ["O", 0.9862, 0.1893, 0.3426], ["O", 0.2943, 0.3874, 0.291], ["O", 0.2741, 0.4165, 0.6584], ["Hf", 0.9998, 0.0033, 0.6897], ["O", 0.8414, 0.0206, 0.5166], ["O", 0.6959, 0.994, 0.6672], ["O", 0.7585, 0.4366, 0.8647], ["Hf", 0.9901, 0.9436, 0.5075], ["Hf", 0.8404, 0.3075, 0.8704], ["O", 0.1956, 0.618, 0.5322], ["O", 0.8404, 0.619, 0.2251], ["O", 0.4634, 0.1594, 0.4971], ["Hf", 0.6405, 0.9689, 0.5034], ["O", 0.2098, 0.8273, 0.6065], ["O", 0.4305, 0.9218, 0.6819], ["Hf", 0.6245, 0.7843, 0.6438], ["O", 0.2034, 0.2731, 0.7872], ["Hf", 0.4507, 0.0527, 0.4224], ["Hf", 0.0434, 0.6445, 0.5727], ["O", 0.6256, 0.4687, 0.3161], ["Hf", 0.9653, 0.023, 0.3781], ["O", 0.7316, 0.2442, 0.7981], ["Hf", 0.83, 0.5425, 0.3029], ["O", 0.882, 0.5806, 0.6304], ["Hf", 0.5828, 0.092, 0.6313], ["O", 0.8154, 0.2145, 0.6063], ["O", 0.3958, 0.0934, 0.6201], ["O", 0.367, 0.4848, 0.5279], ["O", 0.0424, 0.7858, 0.5209], ["O", 0.061, 0.4907, 0.6243], ["O", 0.2265, 0.1199, 0.6883], ["O", 0.0539, 0.1265, 0.4521], ["O", 0.7049, 0.6169, 0.775], ["Hf", 0.0234, 0.0971, 0.8292], ["O", 0.949, 0.3457, 0.7216], ["Hf", 0.6795, 0.3382, 0.5156], ["O", 0.9436, 0.9675, 0.6049], ["Hf", 0.1744, 0.8823, 0.8111], ["Hf", 0.5582, 0.7692, 0.394], ["O", 0.0242, 0.8315, 0.6811], ["O", 0.7961, 0.8419, 0.7115], ["O", 0.3285, 0.8812, 0.4771], ["Hf", 0.1032, 0.8344, 0.3581], ["O", 0.3031, 0.9596, 0.3675], ["Hf", 0.251, 0.9417, 0.6771], ["O", 0.1806, 0.4582, 0.435], ["Hf", 0.8475, 0.3866, 0.6522], ["Hf", 0.9024, 0.6493, 0.4534], ["O", 0.1518, 0.0286, 0.8697], ["Hf", 0.659, 0.7734, 0.7881], ["Hf", 0.5884, 0.6271, 0.5076], ["O", 0.526, 0.688, 0.8472], ["O", 0.5218, 0.9763, 0.5624], ["O", 0.6548, 0.6201, 0.6486], ["O", 0.0228, 0.8868, 0.4277], ["Hf", 0.1347, 0.3403, 0.7189], ["Hf", 0.6701, 0.4123, 0.7919], ["O", 0.8409, 0.5025, 0.7327], ["O", 0.6376, 0.1198, 0.8924], ["O", 0.3612, 0.699, 0.3739], ["Hf", 0.3408, 0.2089, 0.7621], ["O", 0.0777, 0.6878, 0.2952], ["Sr", 0.1061, 0.1844, 0.2558], ["O", 0.0184, 0.6955, 0.8202], ["O", 0.7996, 0.7407, 0.4907], ["O", 0.6294, 0.9719, 0.7871], ["Hf", 0.3143, 0.9886, 0.5433], ["Hf", 0.5125, 0.0586, 0.8216], ["H", 0.7598, 0.6291, 0.2177], ["H", 0.3684, 0.3771, 0.3081], ["H", 0.1077, 0.7122, 0.2573], ["H", 0.9588, 0.3485, 0.2347], ["H", 0.8702, 0.8229, 0.8495], ["H", 0.4398, 0.6431, 0.8674], ["H", 0.6351, 0.0479, 0.9161], ["H", 0.188, 0.0413, 0.9071]]}, "definitions": "The barrier for holes is the channel's valence edge less the insulator's, and that for electrons is the insulator's conduction edge less the channel's. By our own rule, the glass's valence edge passes over one filled level for every 20 anions, which in oxides usually puts it 0.2 to 0.7 eV under the highest, and with nitrogen can put it further. Its conduction edge passes over up to as many empty levels that are spread over fewer than ten atoms.", "run_times": ["r²SCAN and HSE06 on the channel in our DFT code, 2 runs (3 to 12 atoms): 8 to 30 s each on 16 vCPUs (AMD EPYC, Intel Xeon).", "melt, quench and vibrations of the glass with PET-MAD, 6 runs (99 atoms): 795 to 2,281 s each on 4 vCPUs (AMD EPYC, Intel Xeon).", "r²SCAN relaxation of the glass in our DFT code, 6 runs (99 atoms): 167 to 501 s each on 16 vCPUs (AMD EPYC, Intel Xeon).", "levels of the glass in our DFT code, once with HSE06 and twice with dielectric-dependent PBE0, 6 runs (99 atoms): 521 to 1,054 s each on 16 vCPUs (AMD EPYC).", "melt and quench of the film with PET-MAD, 16 runs (122 atoms): 1,901 to 2,333 s each on 4 vCPUs (AMD EPYC).", "relaxation of the sheet on the film with PET-MAD and D3, 16 runs (158 atoms): 383 to 559 s each on 4 vCPUs (AMD EPYC).", "r²SCAN+rVV10 relaxation of the stack in our DFT code, 15 runs (158 atoms): 84 to 326 s each on 16 vCPUs (AMD EPYC, Intel Xeon).", "r²SCAN+rVV10 relaxation of the stack in our DFT code, with no result as it stopped with an error, 2 runs: 316 to 386 s each on 16 vCPUs (AMD EPYC, Intel Xeon)."]}